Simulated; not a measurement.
{"formula": "Na4ZnMnO6", "space_group": "C2", "property": "effective masses", "method": {"name": "r²SCAN+U without spin–orbit coupling or phonons, as the bare bands' conductivity masses, averaged over each edge's carriers at 300 K", "program": "The DFT code and BoltzTraP2 26.3.1"}, "notes": ["A carrier's mass is the harmonic mean over directions.", "The distance to the next band is the least at one k-point, among the states within 0.1 eV of the edge.", "A density-of-states mass is that of one band with both spins which would hold as many carriers.", "The moments are held in their order, which a real crystal may have lost at 300 K. Another order, even of nearly the same energy, can halve or double a heavy mass.", "These masses can depend strongly on the U, and with the same U two codes differed by a quarter in one of our tests. Real carriers in such a crystal may hop as small polarons, which are left out.", "Coordinates of k are in the reciprocal axes of the conventional cell.", "The remaining notes are on the crystal's structure and ground state.", "In our tests on oxides, the gap in r²SCAN with a U missed measured ones by 0.5 eV on average, and was about as often too wide as too narrow.", "r²SCAN+U can choose the wrong magnetic order, or give one to a crystal that really has none."], "caution": "Some of these results are doubtful; see the notes after them.", "structure": {"cell": {"a": 5.335, "b": 9.202, "c": 5.595, "beta": 109.24}, "sites": [["Na", "2a", 0, 0, 0], ["Na", "2a", 0, 0.3155, 0], ["Na", "2a", 0, 0.665, 0], ["Na", "2b", 0, 0.1588, 0.5], ["Zn", "2b", 0, 0.8241, 0.5], ["Mn", "2b", 0, 0.4928, 0.5], ["O", "4c", 0.1956, 0.6496, 0.707], ["O", "4c", 0.2274, 0.4754, 0.2984], ["O", "4c", 0.2426, 0.3518, 0.7026]], "relaxed_in": "r²SCAN+U (U = 1.7 eV on Mn)", "starting_structure": "a calculated one from the Open Quantum Materials Database"}, "values": {"electron_mass_mₑ": 6.1, "electron_masses_by_direction_mₑ": {"at 4° from [101]": 4.5, "along b": 4.9, "at 7° from [10−1]": 16}, "electron_density_of_states_mass_mₑ": 5.5, "effective_density_of_conduction_states_at_300_K_per_cm3": 3.2e+20, "conduction_bottom_at": "zone-boundary point k = (0, 1, 0.5)", "distance_to_the_next_conduction_band_of_its_spin_eV": 0.09, "distance_to_the_conduction_bottom_of_the_other_spin_eV": 2.53, "hole_mass_mₑ": 2.9, "hole_masses_by_direction_mₑ": {"at 3° from the normal to the ab plane": 1.4, "along b": 5.4, "at 3° from a": 6.6}, "hole_density_of_states_mass_mₑ": 3.5, "effective_density_of_valence_states_at_300_K_per_cm3": 1.7e+20, "valence_top_at": "near k = (0, 0.49, 0)", "distance_to_the_next_valence_band_of_its_spin_eV": 0.02, "distance_to_the_valence_top_of_the_other_spin_eV": 0.31}, "ground_state": {"method": "r²SCAN+U", "program": "dft", "energy_above_hull_meV_per_atom": 77, "magnetic_order": "ferromagnetic"}, "notes_on_the_results": {"notes": ["The gap of these bands, 0.35 eV, is well under HSE06's, 0.76, but HSE06 can overstate the gaps of such compounds, so either may be the nearer.", "The real crystal may be a metal, without these band edges."], "on_the_method": {"known_error": "We have no test on magnets or on bands as narrow as its electrons', whose masses depend strongly on the functional and the U, and whose real carriers often hop as small polarons."}}, "run_times": {"this_property": ["r²SCAN+U single point with band energies, 5 runs (12 atoms, 288 k-points, spin-polarised): from 29 s (bands at 129 k-points) to 61 s (bands at 320 k-points) on 16 vCPUs, summing to 3.6 min.", "BoltzTraP2, band interpolation and Boltzmann transport (12 atoms, 8 bands, 646 irreducible k-points): 17 s on 4 vCPUs (AMD EPYC).", "Together these used 59 vCPU-minutes."]}}